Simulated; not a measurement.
{"formula": "LiSr2ReO6", "space_group": "Fm-3m", "property": "orbital make-up of the electronic states", "method": {"name": "r²SCAN, with Löwdin's projections of the states", "program": "our DFT code", "known_error": "In our tests on 61 crystals, our DFT code and VASP agreed within 0.05 eV on a centre and 1 point on a share nine times in ten, but another choice of orbitals often changes a share by 10 to 60% of itself, and typically moves a centre by 0.1 eV, or by 0.3 for an early metal's d and 0.7 for a metal's p."}, "notes": ["Our DFT code projects the states on free atoms' orbitals, made orthogonal by Löwdin's method, and our own script averages over energy, so counts and shares are approximate.", "A shell's centre is the mean energy of the middle 80% of its filled states, over all its element's atoms, and its marks are the means around their 10% and 90% points. Its count includes its share of the bonds, so a formally empty shell has one too.", "What a shell has below the lowest energy that is counted, as in the 2s bands of N, O and F, is left out, so its count can be short.", "Energies are from the valence-band top, and states are counted down to −12 eV. A shell may have gaps between its marks, so its centre is a mean and needn't be a level. Weight in a distant band can pull a mark far out, and the centre too.", "The shares of the highest filled and the lowest empty state are means over any states that are degenerate with them. Those within 0.3 eV can differ, since a flatter band nearby can outweigh that state.", "The rest of the states lies in shells that aren't named, such as most elements' outer s, or in no orbital, as between the atoms. Most metals' empty p shells aren't projected on, so their neighbours' counts and shares take in part of that weight.", "The empty d shell of Sr is projected on for the shares, and not for the counts.", "The d shell of Sr is wide enough to take in part of the neighbours' states, so its weight in the filled states can be too high.", "These states are calculated without spin–orbit coupling, which would split Re 5d.", "The remaining notes are on the crystal's structure and ground state.", "A real form can lie above another if it is made at high pressure or temperature. DFT can also misrank two forms, as r²SCAN puts rutile above anatase, and hcp Co above bcc.", "The gap in r²SCAN is typically 20 to 30% too narrow, by our tests."], "caution": "The crystal's structure or ground state is in some doubt; see the notes after the results.", "values": {"filled_shells": {"Re 5d": {"electrons_per_atom": 3.8, "centre_eV": -5.05, "lower_mark_eV": -5.4, "upper_mark_eV": -4.6}, "O 2p": {"electrons_per_atom": 5.0, "centre_eV": -2.19, "lower_mark_eV": -5.1, "upper_mark_eV": -0.5}}, "shares_within_0.3_eV_of_the_valence_band_top_percent": {"O 2p": 98, "Sr 4d": 1, "the rest": 1}, "shares_within_0.3_eV_of_the_conduction_band_bottom_percent": {"Re 5d": 57, "O 2p": 29, "Sr 4d": 10, "the rest": 4}, "shares_of_the_highest_filled_state_percent": {"O 2p": 99, "the rest": 1}, "shares_of_the_lowest_empty_state_percent": {"Re 5d": 60, "O 2p": 23, "Sr 4d": 12, "the rest": 4}}, "structure": {"cell": {"a": 7.848}, "sites": [["Li", "4a", 0, 0, 0], ["Sr", "8c", 0.25, 0.25, 0.25], ["Re", "4b", 0.5, 0.5, 0.5], ["O", "24e", 0.2618, 0, 0]], "relaxed_in": "r²SCAN", "starting_structure": "a calculated one from the Materials Project"}, "ground_state": {"method": "r²SCAN", "program": "our DFT code", "energy_above_hull_meV_per_atom": 7, "magnetic_order": "none"}, "notes_on_the_results": {"notes": ["The remaining notes are on the crystal's structure and ground state.", "The crystal lies 7 meV per atom above another structure of this formula, one from the Materials Project in space group I4/m."]}, "run_times": {"this_property": ["Our DFT code, r²SCAN single point with density of states, 2 runs (10 atoms, 6×6×6 k-mesh, 12×12×12 k-mesh for the density of states): 10 s each on 4 vCPUs (AMD EPYC).", "Of these, the runs added for the analysis of the shells (methods run: r²SCAN) used 40 vCPU-seconds.", "Of these, the runs added for the analysis of the band edges (methods run: r²SCAN) used 40 vCPU-seconds.", "A calculation may also rest on runs that weren't added for it."]}}